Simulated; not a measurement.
{"material": "amorphous Al₀.₇Nb₀.₃O₁.₈ on Ga₂AsSb", "family": "amorphous insulators on silicon, germanium and other cubic channels", "design": {"channel": "Ga2AsSb", "host": "Al", "guest": "Nb", "share": 0.3, "nitrogen": 0}, "what": "one cell of amorphous Al₀.₇Nb₀.₃O₁.₈", "formula": "Al28Nb12O72", "method": "Quenched from the melt with the learned potential PET-MAD, which also gave the vibrations, and relaxed with its cell in r²SCAN (our DFT code). The gap with vibrations is from one snapshot, so its difference from the gap at rest is noisy. A gap is at Γ. It passes over one filled level for every 20 anions, and up to as many empty ones that are spread over fewer than ten atoms. Our DFT code is version 0.2.0, and VASP is version 6.6.1, in our patched build r10. PET-MAD gives forces in two ways, as the gradient of its energy and by a quicker direct prediction, which needn't agree with it. This cell was quenched with the gradient, and the glasses in the method's own check against measurements with the direct forces. The optical permittivity is from r²SCAN in VASP.", "check_against_measurements": {"summary": "This method failed its check, against internal photoemission from one group on 12 channels and photoemission from seven groups on silicon. Between channels, a change in the insulator's conduction edge over the channel's valence edge was 0.68 eV off (root mean square), where 0.5 was allowed and predicting no change gives 0.70. A change of insulator was 0.69 eV off for electrons, against 0.64, and 0.87 for holes, against 0.92. Without silica, both were about twice as far off as predicting no change. Against internal photoemission, the conduction edges of insulators other than silica lay 0.5 eV too low on silicon, on average, and 0.5 eV too high on germanium. Barriers for holes were 0.7 eV too high on average, and Al₂O₃'s and HfO₂'s on silicon 0.9 to 2.3 eV too high. Nine of the alloy channels weren't compared, SiGe among them. The channel's gap, which the barrier for electrons subtracts, is unchecked, as are the density, the permittivity and the bonds.", "properties": {}}, "caveats": ["By our own rule, a cell is partly crystallised if its cations' strongest Bragg peak is over half a perfect crystal's. Glassy ones have 0.15 to 0.4 of it, and some lie between.", "The hybrid's gaps of these glasses can miss those of real films by about 2 eV either way. Silica's is 9.9 eV against a measured 8.9 (Afanas'ev and Stesmans, 2000)."], "quench_ps": 13.8, "partly_crystallised": false, "density_g_cm3": 3.486, "optical_permittivity_zz": 3.327, "gap_ev": {"r2scan": 3.864, "hse06": 5.013, "dielectric_dependent_pbe0": 6.277, "dielectric_dependent_pbe0_with_vibrations": 6.159}, "cations": {"Al": {"anions_around": 4.5, "median_bond_angstrom": 1.809}, "Nb": {"anions_around": 5.667, "median_bond_angstrom": 1.963}}, "largest_force_left_ev_angstrom": 0.021, "structure_from_learned_potential": {"lattice_angstrom": [[11.331, 0.0, 0.0], [0.0, 11.331, 0.0], [0.0, 0.0, 11.331]], "sites_fractional": [["O", 0.5328, 0.9417, 0.9499], ["O", 0.7264, 0.9076, 0.1171], ["O", 0.1378, 0.0669, 0.6766], ["Al", 0.0193, 0.8018, 0.1937], ["Al", 0.2522, 0.2613, 0.7563], ["O", 0.8871, 0.2941, 0.7201], ["O", 0.5334, 0.3108, 0.9301], ["Al", 0.8187, 0.4398, 0.6886], ["Al", 0.0825, 0.5928, 0.0132], ["O", 0.0211, 0.1827, 0.2225], ["Al", 0.907, 0.9075, 0.7483], ["O", 0.236, 0.9215, 0.947], ["O", 0.1129, 0.4475, 0.9395], ["Al", 0.4519, 0.6608, 0.9166], ["Al", 0.6383, 0.8777, 0.8569], ["Al", 0.2457, 0.0887, 0.5672], ["Nb", 0.2051, 0.7062, 0.4517], ["O", 0.5146, 0.525, 0.8079], ["Al", 0.0016, 0.3664, 0.8416], ["O", 0.378, 0.4065, 0.4057], ["O", 0.4117, 0.7581, 0.0289], ["O", 0.3278, 0.6343, 0.3212], ["Nb", 0.5513, 0.1189, 0.9065], ["Al", 0.0166, 0.1761, 0.6639], ["O", 0.7714, 0.329, 0.1099], ["O", 0.9515, 0.4996, 0.7625], ["O", 0.3458, 0.6732, 0.8051], ["Al", 0.5219, 0.3605, 0.7732], ["O", 0.3426, 0.6162, 0.5429], ["O", 0.2155, 0.5473, 0.1058], ["O", 0.0912, 0.6819, 0.883], ["O", 0.1802, 0.5285, 0.7088], ["O", 0.7931, 0.4912, 0.2784], ["O", 0.9744, 0.869, 0.0503], ["O", 0.1153, 0.1169, 0.9846], ["Nb", 0.6639, 0.3084, 0.256], ["Al", 0.7481, 0.783, 0.2093], ["O", 0.8734, 0.0911, 0.0473], ["O", 0.9362, 0.2848, 0.9633], ["O", 0.5962, 0.7269, 0.8635], ["O", 0.573, 0.5881, 0.4303], ["Al", 0.6625, 0.3042, 0.5497], ["O", 0.3187, 0.3879, 0.8296], ["O", 0.2247, 0.0855, 0.4143], ["O", 0.9067, 0.0672, 0.7128], ["O", 0.2723, 0.0524, 0.1555], ["Nb", 0.3908, 0.9171, 0.0682], ["Al", 0.3914, 0.3174, 0.5239], ["O", 0.5923, 0.962, 0.515], ["O", 0.4341, 0.4108, 0.6425], ["Nb", 0.9441, 0.1544, 0.3695], ["O", 0.8989, 0.0052, 0.4255], ["O", 0.5866, 0.4317, 0.1665], ["O", 0.827, 0.6474, 0.4923], ["O", 0.7215, 0.1826, 0.8602], ["Al", 0.7907, 0.1703, 0.7252], ["Al", 0.2675, 0.1415, 0.0165], ["O", 0.0113, 0.2097, 0.509], ["Al", 0.7876, 0.2145, 0.9985], ["O", 0.6941, 0.7975, 0.3567], ["O", 0.042, 0.9231, 0.8345], ["Nb", 0.2751, 0.4309, 0.9952], ["O", 0.0732, 0.9348, 0.2643], ["O", 0.7111, 0.1615, 0.5939], ["O", 0.3805, 0.0229, 0.6084], ["O", 0.7026, 0.6564, 0.1294], ["O", 0.4988, 0.9516, 0.1841], ["O", 0.9347, 0.5577, 0.06], ["O", 0.8896, 0.7519, 0.2445], ["O", 0.2964, 0.8362, 0.2032], ["Al", 0.242, 0.6824, 0.1965], ["Al", 0.822, 0.7149, 0.63], ["Al", 0.6304, 0.0336, 0.1786], ["Nb", 0.739, 0.9285, 0.4407], ["O", 0.7909, 0.4193, 0.5345], ["O", 0.6899, 0.5036, 0.9551], ["Al", 0.0511, 0.6317, 0.7345], ["Nb", 0.7289, 0.5375, 0.4251], ["O", 0.8103, 0.2398, 0.3386], ["Al", 0.4209, 0.5509, 0.4113], ["O", 0.7076, 0.0237, 0.3145], ["Al", 0.8444, 0.9419, 0.0193], ["O", 0.1245, 0.7331, 0.0915], ["O", 0.1188, 0.7008, 0.3079], ["O", 0.2771, 0.2913, 0.0681], ["Al", 0.0982, 0.8292, 0.9526], ["Nb", 0.2246, 0.9716, 0.2935], ["O", 0.6641, 0.3708, 0.7007], ["Al", 0.655, 0.5879, 0.8242], ["O", 0.2488, 0.8598, 0.4432], ["O", 0.5156, 0.2228, 0.5273], ["O", 0.7909, 0.867, 0.6147], ["O", 0.602, 0.002, 0.7616], ["O", 0.6304, 0.3712, 0.4077], ["O", 0.2761, 0.1408, 0.849], ["O", 0.5009, 0.1971, 0.7556], ["Nb", 0.3367, 0.5471, 0.7014], ["O", 0.7933, 0.9006, 0.8726], ["O", 0.9403, 0.7476, 0.7208], ["O", 0.4194, 0.1022, 0.0096], ["Al", 0.1585, 0.0303, 0.8437], ["Al", 0.0023, 0.1755, 0.0659], ["Al", 0.5553, 0.4341, 0.0164], ["O", 0.2805, 0.2401, 0.602], ["O", 0.1054, 0.6835, 0.5768], ["O", 0.6528, 0.1236, 0.0466], ["Nb", 0.786, 0.5195, 0.1079], ["O", 0.7494, 0.595, 0.7063], ["O", 0.5735, 0.1825, 0.2413], ["O", 0.0988, 0.2777, 0.7578], ["O", 0.4255, 0.523, 0.0068], ["Nb", 0.5321, 0.0754, 0.6178]]}, "structure_after_r2scan": {"lattice_angstrom": [[11.407, -0.372, -0.179], [-0.372, 11.364, 0.119], [-0.179, 0.119, 11.121]], "sites_fractional": [["O", 0.5277, 0.9428, 0.9497], ["O", 0.7323, 0.9053, 0.1158], ["O", 0.1376, 0.0563, 0.6779], ["Al", 0.0144, 0.7731, 0.1957], ["Al", 0.2455, 0.2629, 0.7524], ["O", 0.8767, 0.3095, 0.7331], ["O", 0.535, 0.3086, 0.9252], ["Al", 0.8131, 0.4487, 0.6957], ["Al", 0.0909, 0.5888, 0.0064], ["O", 0.0148, 0.1703, 0.2266], ["Al", 0.9034, 0.909, 0.7521], ["O", 0.2347, 0.924, 0.9518], ["O", 0.117, 0.4462, 0.9337], ["Al", 0.4497, 0.6738, 0.9384], ["Al", 0.6345, 0.8817, 0.8602], ["Al", 0.2466, 0.0804, 0.5699], ["Nb", 0.1965, 0.6996, 0.4445], ["O", 0.5177, 0.5174, 0.801], ["Al", 0.0011, 0.3666, 0.8326], ["O", 0.3679, 0.4077, 0.3979], ["O", 0.3916, 0.7531, 0.054], ["O", 0.3173, 0.6406, 0.3118], ["Nb", 0.5552, 0.1201, 0.9059], ["Al", 0.0235, 0.1585, 0.6529], ["O", 0.7717, 0.3424, 0.1059], ["O", 0.9561, 0.5088, 0.7577], ["O", 0.3576, 0.6704, 0.8106], ["Al", 0.5222, 0.3591, 0.7664], ["O", 0.3412, 0.6131, 0.5381], ["O", 0.2296, 0.5559, 0.09], ["O", 0.0991, 0.6884, 0.8802], ["O", 0.1853, 0.5314, 0.7115], ["O", 0.7843, 0.491, 0.2781], ["O", 0.9712, 0.8543, 0.0539], ["O", 0.1195, 0.115, 0.9935], ["Nb", 0.6677, 0.3087, 0.2525], ["Al", 0.7378, 0.7732, 0.199], ["O", 0.8745, 0.089, 0.0425], ["O", 0.9444, 0.285, 0.9671], ["O", 0.5915, 0.7295, 0.8765], ["O", 0.566, 0.5893, 0.4209], ["Al", 0.6614, 0.309, 0.5488], ["O", 0.3148, 0.3884, 0.8283], ["O", 0.2136, 0.082, 0.4159], ["O", 0.9025, 0.0711, 0.7153], ["O", 0.2819, 0.0553, 0.1625], ["Nb", 0.3935, 0.9335, 0.0833], ["Al", 0.3871, 0.3162, 0.5172], ["O", 0.6006, 0.9792, 0.4947], ["O", 0.4259, 0.4072, 0.64], ["Nb", 0.9222, 0.1451, 0.3631], ["O", 0.9056, 0.9933, 0.4654], ["O", 0.5668, 0.4054, 0.165], ["O", 0.8184, 0.6567, 0.4907], ["O", 0.7222, 0.1823, 0.8616], ["Al", 0.7944, 0.1752, 0.7275], ["Al", 0.2736, 0.1474, 0.0229], ["O", 0.0029, 0.2018, 0.502], ["Al", 0.7938, 0.2211, 0.0031], ["O", 0.7082, 0.8067, 0.348], ["O", 0.0336, 0.929, 0.8463], ["Nb", 0.2795, 0.4322, 0.9915], ["O", 0.0601, 0.9159, 0.264], ["O", 0.7094, 0.1693, 0.5943], ["O", 0.3809, 0.0173, 0.6013], ["O", 0.672, 0.6505, 0.1255], ["O", 0.5168, 0.951, 0.1897], ["O", 0.9419, 0.5547, 0.0468], ["O", 0.8709, 0.7018, 0.2027], ["O", 0.2969, 0.8498, 0.2108], ["Al", 0.2784, 0.6958, 0.1637], ["Al", 0.8213, 0.7147, 0.633], ["Al", 0.6551, 0.0348, 0.1871], ["Nb", 0.75, 0.9277, 0.4515], ["O", 0.788, 0.4319, 0.537], ["O", 0.6946, 0.5106, 0.9586], ["Al", 0.0562, 0.6394, 0.7304], ["Nb", 0.719, 0.5402, 0.4219], ["O", 0.8196, 0.2598, 0.3402], ["Al", 0.4099, 0.5546, 0.4046], ["O", 0.7676, 0.0359, 0.3071], ["Al", 0.8526, 0.9382, 0.0193], ["O", 0.1287, 0.7288, 0.0977], ["O", 0.0847, 0.6906, 0.3234], ["O", 0.2825, 0.2954, 0.0738], ["Al", 0.0964, 0.8285, 0.9585], ["Nb", 0.2097, 0.9694, 0.2975], ["O", 0.6597, 0.3728, 0.6971], ["Al", 0.6492, 0.5957, 0.8304], ["O", 0.2416, 0.8573, 0.4366], ["O", 0.5092, 0.2246, 0.5249], ["O", 0.7765, 0.861, 0.6227], ["O", 0.6018, 0.0002, 0.7567], ["O", 0.6281, 0.3731, 0.4045], ["O", 0.2738, 0.1483, 0.8528], ["O", 0.5024, 0.1901, 0.7524], ["Nb", 0.3413, 0.5468, 0.7023], ["O", 0.7908, 0.8989, 0.8729], ["O", 0.9465, 0.758, 0.7145], ["O", 0.422, 0.1026, 0.0137], ["Al", 0.1583, 0.0311, 0.8521], ["Al", 0.0072, 0.1737, 0.0651], ["Al", 0.5594, 0.4333, 0.0125], ["O", 0.2772, 0.2331, 0.5999], ["O", 0.1093, 0.6838, 0.58], ["O", 0.6581, 0.1292, 0.0535], ["Nb", 0.7959, 0.5439, 0.1125], ["O", 0.7481, 0.5995, 0.7166], ["O", 0.5968, 0.1645, 0.2626], ["O", 0.0918, 0.2717, 0.7496], ["O", 0.435, 0.525, 0.0062], ["Nb", 0.5346, 0.075, 0.6093]]}, "run_times": ["r²SCAN and HSE06 on the channel's crystal in our DFT code (8 atoms): 91 s on 16 vCPUs (AMD EPYC).", "melt and quench of the insulator on the channel with PET-MAD, 10 runs (257 atoms): 615 to 1,809 s each on 16 vCPUs (AMD EPYC, Intel Xeon).", "r²SCAN relaxation of the stack in our DFT code, 10 runs (257 atoms): 225 to 417 s each on 16 vCPUs (AMD EPYC, Intel Xeon).", "melt, quench and vibrations of the glass with PET-MAD, on its energy's gradient, 6 runs (112 atoms): 5,863 to 6,122 s each on 4 vCPUs (AMD EPYC).", "r²SCAN relaxation of the glass in our DFT code, 6 runs (112 atoms): 132 to 457 s each on 16 vCPUs (AMD EPYC).", "levels of the glass in our DFT code, once with HSE06 and twice with dielectric-dependent PBE0, 6 runs (112 atoms): 163 to 801 s each on 16 vCPUs (AMD EPYC, Intel Xeon)."]}